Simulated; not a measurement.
{"formula": "SrMgPH", "space_group": "R-3m", "property": "spin–orbit splittings at the band edges", "method": {"name": "r²SCAN with spin–orbit coupling", "program": "dft", "known_error": "In our tests on 11 semiconductors with no atom heavier than tellurium, r²SCAN's split-off energies were typically 5% under the measured ones (in Carrier and Wei, arXiv:cond-mat/0403409), while its gaps are usually too narrow, and its spin splittings have had only one test against measurement (Sakano et al., arXiv:1205.3005)."}, "notes": ["The bands, and so the gap, were made self-consistent with spin–orbit coupling, with no atom moved.", "The crystal has an inversion, which with time reversal keeps every level twofold, so no band's spins are split.", "Coordinates of k are in the reciprocal axes of the conventional cell.", "The remaining notes are on the crystal's structure and ground state.", "The gap in r²SCAN is typically 20 to 30% too narrow, by our tests."], "structure": {"cell": {"a": 4.267, "c": 31.846}, "sites": [["Sr", "6c", 0, 0, 0.1138], ["Mg", "6c", 0, 0, 0.3039], ["P", "6c", 0, 0, 0.3868], ["H", "6c", 0, 0, 0.1929]], "relaxed_in": "r²SCAN", "starting_structure": "a calculated one, made by putting other elements into a structure from the Materials Project or the Crystallography Open Database and relaxing it with the learned potential PET-OMat"}, "values": {"r²SCAN_gap_without_the_coupling_eV": 1.84, "r²SCAN_gap_with_the_coupling_eV": 1.84, "valence_top_at": "Γ", "conduction_bottom_at": "zone-boundary point k = (0.5, 0, 0.5)", "valence_spin_splitting_meV": 0, "valence_spin_splitting_coefficient_α_eV_Å": 0, "conduction_spin_splitting_meV": 0, "conduction_spin_splitting_coefficient_α_eV_Å": 0}, "ground_state": {"method": "r²SCAN", "program": "dft", "energy_above_hull_meV_per_atom": 16, "magnetic_order": "none"}, "notes_on_the_results": {"notes": ["Without the coupling, the valence edge at Γ has three levels within 103 meV. With it, the second pair of levels there lies 91 meV lower than the first, and the third 127 meV lower. The closest fit to one threefold level has a split-off energy of 49 meV. That doesn't count as a value, since unrelated levels can fit so small an energy by chance.", "Without the coupling, the conduction edge isn't a threefold level that lies clear of the other bands, so it gets no split-off energy."]}, "run_times": {"this_property": ["r²SCAN+SOC single point with band energies (8 atoms, 64 k-points, with a search for the band edges over many further k-points): 8 s on 16 vCPUs (AMD EPYC)."]}}